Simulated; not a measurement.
{"formula": "HgZn2Te3", "space_group": "Cc", "property": "Seebeck coefficient against doping and temperature", "of": {"carriers": "holes"}, "method": {"name": "Boltzmann equation at a constant relaxation time, on HSE06's bands with spin–orbit coupling, as our own script fitted them to its levels and r²SCAN's", "program": "The DFT code and BoltzTraP2 26.3.1", "known_error": "In our tests on 16 doped crystals with gaps under 1 eV in r²SCAN, it missed 66 measured coefficients by 20 μV/K in the median, and nine in ten by under 70."}, "notes": ["BoltzTraP2 interpolated the bands from 262 k-points that symmetry leaves distinct, and misses further points near the edges by about 1 meV.", "Each mass is that of one parabolic band with as many holes and the same conductivity or Seebeck coefficient.", "The values without an axis are for grains of all orientations side by side. In so low a symmetry the axes are the conductivity's principal ones, which are found anew at each doping and temperature.", "While one sign of carrier conducts, the coefficient depends on how the relaxation time changes with energy, and not on its length. The second set of values has scattering in proportion to the density of states, which in doped crystals missed measurements by more, nearly always falling short, and sometimes had the wrong sign.", "The highest power factor is sought among the dopings of 10¹⁷ to 10²¹ per cm³ that give the coefficient the carriers' own sign, and leave the Fermi level within 0.5 eV of the gap.", "Doping only moves the Fermi level in the static crystal's bands, which is crude at 10²¹ per cm³. Phonon drag and polarons are left out, and whether the crystal can be so doped or so heated isn't calculated.", "The remaining notes are on the crystal's structure and ground state.", "Without spin–orbit coupling, a narrow gap in r²SCAN+rVV10 of a compound of Sb, Te, Hg or Tl can be too wide as well as too narrow.", "With spin–orbit coupling a gap in r²SCAN+rVV10 is usually too narrow, so it needn't be nearer the real one than the gap without."], "caution": "Some of these results are doubtful; see the notes after them.", "values": {"net_doping_per_cm3": [1e+18, 1e+19, 1e+20, 1e+21], "seebeck_coefficient_microvolt_per_K": {"300 K": [446, 254, 94, 27], "600 K": [541, 344, 163, 52], "900 K": [597, 401, 213, 74]}, "seebeck_coefficient_with_scattering_by_density_of_states_microvolt_per_K": {"300 K": [377, 195, 59, 8], "600 K": [480, 285, 112, 15], "900 K": [517, 338, 153, 25]}, "seebeck_coefficient_by_axis_microvolt_per_K": {"best conducting": {"300 K": [438, 248, 93, 28], "600 K": [538, 342, 162, 54], "900 K": [597, 400, 213, 75]}, "second": {"300 K": [447, 254, 94, 27], "600 K": [541, 345, 163, 54], "900 K": [598, 402, 213, 79]}, "third": {"300 K": [454, 260, 95, 25], "600 K": [544, 347, 163, 47], "900 K": [597, 401, 211, 67]}}, "conductivity_over_relaxation_time_1e18_per_ohm_m_s": {"300 K": [0.062, 0.62, 5.9, 45], "600 K": [0.059, 0.58, 5.6, 44], "900 K": [0.055, 0.55, 5.3, 42]}, "conductivity_over_relaxation_time_by_axis_1e18_per_ohm_m_s": {"best conducting": {"300 K": [0.068, 0.66, 6.1, 48], "600 K": [0.061, 0.61, 5.8, 47], "900 K": [0.057, 0.57, 5.5, 45]}, "second": {"300 K": [0.062, 0.61, 5.9, 45], "600 K": [0.058, 0.58, 5.6, 44], "900 K": [0.055, 0.55, 5.3, 43]}, "third": {"300 K": [0.057, 0.57, 5.7, 43], "600 K": [0.056, 0.56, 5.4, 41], "900 K": [0.053, 0.53, 5.1, 39]}}, "undoped_seebeck_coefficient_microvolt_per_K": {"600 K": -630, "900 K": -404}, "undoped_seebeck_coefficient_with_scattering_by_density_of_states_microvolt_per_K": {"600 K": -955, "900 K": -636}, "undoped_seebeck_coefficient_by_axis_microvolt_per_K": {"best conducting": {"600 K": -629, "900 K": -406}, "second": {"600 K": -647, "900 K": -416}, "third": {"600 K": -612, "900 K": -389}}, "undoped_conductivity_over_relaxation_time_1e18_per_ohm_m_s": {"600 K": 4.5e-05, "900 K": 0.0033}, "undoped_conductivity_over_relaxation_time_by_axis_1e18_per_ohm_m_s": {"best conducting": {"600 K": 4.7e-05, "900 K": 0.0035}, "second": {"600 K": 4.5e-05, "900 K": 0.0033}, "third": {"600 K": 4.4e-05, "900 K": 0.0032}}, "undoped_carriers_of_each_sign_per_cm3": {"600 K": 140000000000000.0, "900 K": 1.1e+16}, "fermi_level_below_the_valence_band_top_eV": {"300 K": [-0.06, 0.0, 0.11, 0.43], "600 K": [-0.19, -0.07, 0.09, 0.42], "900 K": [-0.34, -0.16, 0.05, 0.4]}, "conductivity_mass_in_electron_masses": {"300 K": [0.45, 0.46, 0.48, 0.63], "600 K": [0.48, 0.48, 0.5, 0.64], "900 K": [0.51, 0.51, 0.53, 0.67]}, "seebeck_mass_in_electron_masses": {"300 K": [0.69, 0.7, 0.72, 0.9], "600 K": [0.72, 0.72, 0.74, 0.87], "900 K": [0.75, 0.75, 0.77, 0.85]}, "highest_power_factor_over_relaxation_time_1e10_W_per_m_K2_s": {"300 K": 5.5, "600 K": 15, "900 K": 28}, "doping_at_that_power_factor_per_cm3": {"300 K": 5e+19, "600 K": 2e+20, "900 K": 3e+20}, "seebeck_coefficient_at_that_power_factor_microvolt_per_K": {"300 K": 134, "600 K": 130, "900 K": 131}, "gap_of_these_bands_eV": 1.14}, "structure": {"cell": {"a": 7.609, "b": 13.22, "c": 7.603, "beta": 109.23}, "sites": [["Hg", "4a", 0, 0.0868, 0], ["Zn", "4a", 0.0021, 0.2538, 0.5027], ["Zn", "4a", 0.0018, 0.417, 0.0013], ["Te", "4a", 0.1088, 0.418, 0.3689], ["Te", "4a", 0.1344, 0.2604, 0.871], ["Te", "4a", 0.1372, 0.0925, 0.3911]], "relaxed_in": "r²SCAN+rVV10", "starting_structure": "a calculated one from the Alexandria database"}, "ground_state": {"method": "r²SCAN+rVV10", "program": "dft", "energy_above_hull_meV_per_atom": 4, "magnetic_order": "none"}, "notes_on_the_results": {"notes": ["The bands are r²SCAN's, corrected by a fit to HSE06's own levels at 38 k-points. Near the edges the fit misses a point that is left out of it by about 2 meV, on average.", "The bands have a gap of 1.14 eV, against a gap of 0.74 eV in r²SCAN with spin–orbit coupling.", "Within 0.3 eV of their top, the valence bands have maxima at Γ (one valley, shared by 2 bands).", "The undoped values hang on the gap, and the coefficient above all on the assumption that electrons and holes have the same relaxation time. At 600 and 900 K they hold only for a perfect crystal, since a real one's defects can outnumber so few carriers. At 600 K the coefficient can be tens of μV/K off, since the sums count no state over 18 kT from the Fermi level. At 300 K the gap is too wide for the sums to give them."]}, "run_times": {"this_property": ["r²SCAN single point, 2 runs (12 atoms): 9 s (3×3×3 k-mesh) and 48 s (5×5×5 k-mesh) on 4 vCPUs.", "r²SCAN single point with band energies (12 atoms, 4×4×4 k-mesh, bands at 94 k-points): 43 s on 4 vCPUs (Intel Xeon 6975P-C).", "r²SCAN single point with band energies (12 atoms, 4×4×4 k-mesh, bands at 5 k-points): 3 s on one H100 GPU.", "r²SCAN+SOC single point with band energies, 8 runs (12 atoms, 60 k-points): from 24 s (bands at 12 k-points) to 94 s (bands at 61 k-points) on 16 vCPUs (AMD EPYC), summing to 7.0 min.", "Gaussian-process model of a hybrid's correction to the bands, 3 runs: 1 to 2 s each on 4 vCPUs (AMD EPYC), summing to 5 s.", "HSE06+SOC single point with band energies, 5 runs (12 atoms, 18 k-points, bands at 6 k-points, light settings): 2.0 to 3.2 min each on 32 vCPUs (AMD EPYC), summing to 14 min.", "BoltzTraP2, band interpolation and Boltzmann transport (12 atoms, 12 bands, 262 irreducible k-points): 21 s on 4 vCPUs (AMD EPYC).", "BoltzTraP2, band interpolation and search for valleys (12 atoms, 12 bands, 262 irreducible k-points): 15 s on 4 vCPUs (AMD EPYC).", "Together these used 9.5 vCPU-hours and 3 s of an H100."]}}